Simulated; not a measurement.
{"formula": "BaWO4", "space_group": "P2_1/c", "property": "electronic permittivity and Born charges", "method": {"name": "HSE06 perturbation theory, with the ions held, on the structure from r²SCAN", "program": "dft", "known_error": "In our tests of HSE06 on 19 crystals without moments, the electronic permittivity was typically 2% from the measured one, and at worst 35% too low."}, "notes": ["Those differ slightly, which adds to the error of any difference between the runs, and can by itself fail a check.", "The indices and the reflectance, at normal incidence, hold well below the gap and above the vibrations, and the polarisability is by Clausius and Mossotti's relation. A single permittivity is a mean over directions, and the single index and the reflectance follow from the mean electronic permittivity. The principal indices are listed lowest first, and the birefringence is their spread.", "Tensors have x along a and y in the plane of a and b, and a Born tensor is that of the atom at its site's listed position, with a row for each direction of the field. An element's sites are numbered in the structure's order.", "The structure's stability wasn't tested in HSE06.", "The values leave out spin–orbit coupling.", "The remaining notes are on the crystal's structure and ground state.", "A real form can lie above another if it is made at high pressure or temperature. DFT can also misrank two forms, as r²SCAN puts rutile above anatase, and hcp Co above bcc.", "In a wide-gap oxide of Ti, V, Nb, Ta, Mo or W, the gap in r²SCAN is typically 0 to 15% below the measured edge of absorption, by our tests."], "caution": "Some of these results are doubtful; see the notes after them.", "structure": {"cell": {"a": 7.513, "b": 7.168, "c": 14.758, "beta": 116.23}, "sites": [["Ba", "4e", -0.0002, 0.1539, 0.1574], ["Ba", "4e", 0.4969, 0.5633, 0.8536], ["W", "4e", 0.0112, 0.1563, 0.4186], ["W", "4e", 0.4269, 0.5546, 0.5838], ["O", "4e", 0.1237, 0.0736, 0.5746], ["O", "4e", 0.1437, 0.7515, 0.7056], ["O", "4e", 0.1606, 0.1358, 0.974], ["O", "4e", 0.1779, 0.0232, 0.3875], ["O", "4e", 0.2235, 0.7264, 0.5465], ["O", "4e", 0.3797, 0.0856, 0.1718], ["O", "4e", 0.374, 0.1885, 0.83], ["O", "4e", 0.4223, 0.635, 0.4464]], "relaxed_in": "r²SCAN", "starting_structure": "a calculated one from the Materials Project"}, "values": {"electronic_permittivity": 3.8, "refractive_index": 1.95, "principal_refractive_indices": [1.906, 1.956, 1.988], "birefringence": 0.083, "reflectance_below_the_gap": 0.104, "electronic_polarisability_Å3_per_formula_unit": 10.3, "electronic_permittivity_tensor": [[3.81, 0, -0.04], [0, 3.95, 0], [-0.04, 0, 3.64]], "born_charges_e": [{"site": "Ba1", "mean": 2.9, "tensor": [[2.77, 0.15, 0.07], [0.23, 2.91, 0.21], [-0.3, 0.09, 3.01]]}, {"site": "Ba2", "mean": 2.99, "tensor": [[3.01, -0.14, 0.19], [-0.04, 3.11, 0.02], [0.29, 0.17, 2.86]]}, {"site": "W1", "mean": 5.95, "tensor": [[5.75, 0.04, -0.34], [-0.5, 7.07, -0.43], [-0.03, -0.53, 5.03]]}, {"site": "W2", "mean": 5.78, "tensor": [[6.53, -0.5, -0.26], [0.03, 5.62, 0.34], [-0.28, 0, 5.19]]}, {"site": "O1", "mean": -2.48, "tensor": [[-2.2, -0.67, -0.01], [-0.78, -3.09, 0.62], [0.11, 0.5, -2.14]]}, {"site": "O2", "mean": -2.08, "tensor": [[-1.38, 0.21, -0.17], [0.38, -1.55, 0.83], [-0.33, 0.85, -3.3]]}, {"site": "O3", "mean": -2.25, "tensor": [[-1.79, 1.22, -0.69], [1.11, -3.38, 1.03], [-0.64, 0.89, -1.57]]}, {"site": "O4", "mean": -2.06, "tensor": [[-2.87, 1.1, 0.61], [1.12, -2.11, -0.33], [0.53, -0.34, -1.21]]}, {"site": "O5", "mean": -2.45, "tensor": [[-3.42, 1.75, -0.44], [1.88, -2.59, 0.28], [-0.31, 0.2, -1.33]]}, {"site": "O6", "mean": -2.12, "tensor": [[-1.9, 0.63, 0.71], [0.64, -2.07, -0.62], [0.88, -0.8, -2.41]]}, {"site": "O7", "mean": -1.82, "tensor": [[-1.65, 0.62, -0.74], [0.65, -1.85, 0.96], [-0.75, 0.86, -1.97]]}, {"site": "O8", "mean": -2.36, "tensor": [[-2.85, 0.8, 1.07], [0.56, -2.08, 0.06], [0.82, 0.13, -2.16]]}]}, "measured": ["Measured on BaWO4 (I41/a): refractive index 1.84."], "ground_state": {"method": "r²SCAN", "program": "dft", "energy_above_hull_meV_per_atom": 35, "magnetic_order": "none"}, "notes_on_the_results": {"notes": ["The field's k-mesh was a little too coarse. So HSE06's response is corrected by two thirds of the change that r²SCAN shows from that mesh to a converged one, since HSE06's electronic permittivity changed by about that share in our tests. Uncorrected, the mean electronic permittivity is 3.77.", "The remaining notes are on the crystal's structure and ground state.", "The crystal lies 35 meV per atom above another structure of this formula, one from the Materials Project in space group I4_1/a."]}, "run_times": {"this_property": ["HSE06 single point (48 atoms, 4 k-points): 41 s on 16 vCPUs (AMD EPYC).", "HSE06 DFPT permittivity and Born charges with their ground state (48 atoms, 4 k-points): 23 min on 32 vCPUs (AMD EPYC).", "r²SCAN DFPT permittivity and Born charges with their ground state (48 atoms, 4 k-points): 3.6 min on 16 vCPUs (AMD EPYC).", "r²SCAN DFPT permittivity and Born charges with their ground state (48 atoms, 18 k-points, further k-points of its own for the field's response): 41 s on 16 vCPUs (AMD EPYC).", "Together these used 13 vCPU-hours."]}}